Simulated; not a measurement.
{"material": "amorphous SiO₂/largely crystalline HfO₂ with an oxide layer of 50% Mo and 50% Yb", "family": "dipole layers between amorphous silica and largely crystalline hafnia", "design": {"dopant": "Yb", "codopant": "Mo", "share": 50}, "added_cations_1e14_per_cm2": {"Mo": 3.63, "Yb": 3.63}, "method": "Learned potentials made this structure. NEP89 quenched the two films, and PET-MAD relaxed them, and then, with every mass set to 25 u, melted the middle of the stack at 5000 K, held it at 3200 K for 4.5 ps, cooled it to 1400 K in 9 ps and then to 100 K, and relaxed it. r²SCAN in VASP at 420 eV (PAW, Γ point, dipole correction) then relaxed it for up to 12 steps, towards 0.12 eV/Å. Atoms tagged 0 stayed where the potentials put them, and those tagged 2 moved as one body. A threshold shift is the vacuum step of a blank, which is the same stack with a layer of HfO₂, less this stack's. The learned potential is poor for open 4f shells, so it melted Lu in place of Yb, and only the DFT relaxation tells the two apart. There Yb is trivalent, with its 4f electrons held in the core, so their levels are left out of the gap. Our DFT code has no PAW file of Eu, Gd or Yb with 4f in the core, so VASP calculated these cells. The undoped ones are our DFT code's.", "check_against_measurements": "This method missed its check: for six elements, differences between mean shifts were 0.32 V off, where 0.25 was allowed and predicting no change gives 0.44. That supports a large change's direction, and not its size. The other quantities are unchecked. No measured shift was compared for Mo. No measured shift was compared for Yb.", "limits": "There is no silicon channel, gate metal or fixed charge, and the layer was put at the interface by hand. The potentials have no explicit long-range electrostatics. PET-MAD's energies favour large dipoles more than r²SCAN's do, so it probably exaggerates differences between layers. The slab's free faces can set its gap. The melt's height is fixed by an assumed volume for each oxide, which the added thickness mostly repeats.", "note": "This is one small glass. Its step scatters from glass to glass by 0.6 to 1.2 V, depending on the layer, so only the mean of many is a prediction. A state's shares are of its weight inside VASP's PAW spheres, and another division would give other shares.", "zero_of_the_shifts": "The blank only adds HfO₂ to HfO₂, which should shift nothing, yet its vacuum step lies 0.26 ± 0.05 V from that of the stack with no layer, for an unknown cause. So the zero of these shifts is unsure by about that much, and those from the blank were mostly more negative than the measured ones. This layer's mean shift is negative from the blank and positive from the stack with no layer, so the calculation doesn't show which way it moves a threshold.", "threshold_shift_of_all_cells_V": {"mean": -0.118, "standard_error": 0.078, "cells": 128, "mean_from_the_stack_with_no_layer": 0.147}, "r2SCAN": {"vacuum_step_hafnia_less_silica_eV": -1.204, "slab_gap_eV": 2.312, "highest_filled_state_shares": {"O": 0.9, "Si": 0.0, "Hf": 0.06, "Yb": 0.03, "Mo": 0.01}, "lowest_empty_state_shares": {"O": 0.23, "Si": 0.0, "Hf": 0.08, "Yb": 0.01, "Mo": 0.69}, "threshold_shift_V": -0.384, "largest_force_left_eV_per_angstrom": 0.356, "dopants": {"Mo": {"effective_coordination_number": 4.15, "oxygen_bond_angstrom": 1.802, "share_of_its_oxygens_on_Si": 0.17, "share_of_its_oxygens_on_Hf": 0.67}, "Yb": {"effective_coordination_number": 4.94, "oxygen_bond_angstrom": 2.17, "share_of_its_oxygens_on_Si": 0.37, "share_of_its_oxygens_on_Hf": 0.68}}, "Si_O_Si_bridges": 43, "oxygens_on_one_Si": 10, "O_O_bonds": 0}, "structure_from_the_learned_potentials": {"cell_angstrom": [10.5, 10.5, 30.0], "elements": "O Si O O Si O O O O O O O Si Si O O Si Si O O Si O O O O O O Si Si O Si Si O Si Si Si O Si O O O Si Si O O O O O Si Si O O Si Si O O O O O O Si O O O O Si O O O O Si O O O O Hf O O Hf O O O O O O O Hf O O O O O O Hf O O O O Hf O O O Hf Hf O O Hf Hf O O O O O O O O Hf O Hf O Hf Hf O Hf O Hf O Hf O Hf Hf O Hf O O Hf O Hf Hf O O Hf O Hf O O O Yb Yb O O O O Mo Yb O O O O O O Mo O Mo Yb O Mo O O O", "tags": "11101010001001110000010010011111101100010101111100010010000101001011001012222211221111222121212211221211112221111112122212222121211121212221121111111111111111111111111111", "positions_angstrom": [[2.332, 5.096, 10.119], [2.327, 6.258, 11.232], [10.323, 1.156, 10.175], [10.174, 3.996, 5.263], [4.971, 2.405, 11.237], [6.128, 1.006, 5.74], [6.142, 2.136, 10.214], [4.032, 7.667, 8.364], [0.287, 7.834, 7.578], [8.171, 8.088, 7.928], [4.881, 1.003, 12.044], [9.475, 1.37, 5.654], [5.433, 10.312, 6.635], [2.804, 3.762, 9.355], [9.65, 9.025, 9.922], [6.572, 0.761, 17.326], [9.619, 8.668, 8.328], [2.504, 10.096, 6.896], [2.319, 4.42, 5.641], [2.261, 8.677, 6.094], [0.765, 8.012, 6.034], [6.928, 7.103, 10.01], [1.303, 0.606, 6.523], [10.314, 9.224, 5.423], [8.39, 7.453, 12.246], [5.412, 8.695, 6.317], [7.575, 3.194, 5.564], [1.688, 2.515, 12.984], [4.889, 9.907, 11.779], [3.714, 2.845, 10.325], [6.939, 7.713, 11.518], [9.191, 0.036, 10.458], [9.944, 3.953, 9.862], [4.936, 7.294, 7.06], [4.116, 4.566, 12.949], [0.358, 2.661, 10.236], [6.409, 2.52, 7.867], [6.594, 1.3, 8.928], [6.242, 6.45, 7.507], [1.545, 2.776, 9.123], [8.523, 5.543, 8.486], [9.542, 9.776, 13.536], [10.264, 0.127, 6.307], [7.915, 0.604, 9.639], [0.87, 2.726, 14.42], [3.688, 5.966, 12.173], [6.086, 6.894, 12.634], [6.379, 9.246, 11.608], [9.132, 2.937, 5.971], [0.816, 5.0, 5.895], [6.099, 10.469, 8.118], [2.432, 7.7, 10.431], [6.217, 2.586, 6.242], [9.75, 4.507, 8.36], [2.262, 1.025, 12.849], [9.269, 3.171, 7.575], [0.504, 5.069, 7.493], [4.152, 6.164, 6.183], [0.719, 6.55, 5.33], [4.193, 9.574, 10.359], [3.755, 4.588, 6.414], [2.822, 3.645, 13.135], [2.544, 9.824, 8.488], [3.454, 4.271, 7.977], [0.3, 8.669, 13.356], [7.463, 6.754, 8.5], [5.244, 3.658, 12.228], [9.058, 10.344, 12.076], [3.888, 0.28, 6.494], [4.923, 3.544, 5.915], [3.269, 8.664, 9.406], [9.679, 10.195, 7.77], [8.857, 9.773, 18.84], [2.673, 2.492, 22.717], [10.447, 2.484, 22.912], [4.077, 7.734, 23.208], [2.705, 0.735, 24.668], [7.957, 0.736, 24.669], [7.89, 9.305, 20.498], [10.082, 0.886, 16.824], [10.441, 5.98, 22.916], [7.951, 4.235, 24.683], [2.213, 0.141, 15.614], [8.905, 4.227, 21.097], [1.694, 0.48, 19.986], [3.804, 7.638, 21.087], [9.324, 4.231, 23.208], [2.701, 4.232, 24.678], [0.266, 0.729, 24.727], [5.941, 5.728, 18.227], [2.664, 5.978, 22.72], [4.557, 5.097, 14.397], [7.914, 5.978, 22.722], [5.215, 7.725, 18.187], [7.924, 2.494, 22.722], [10.448, 9.479, 22.909], [0.989, 5.855, 19.036], [9.364, 6.384, 14.675], [1.415, 2.483, 24.3], [7.954, 7.732, 24.673], [2.554, 7.917, 14.522], [5.512, 7.738, 24.737], [5.473, 5.142, 16.309], [5.542, 0.97, 18.916], [4.578, 9.606, 19.125], [4.601, 6.915, 16.366], [4.077, 4.235, 23.207], [6.666, 2.486, 24.305], [5.194, 9.483, 22.916], [1.743, 2.495, 16.845], [3.951, 0.728, 21.153], [1.415, 3.267, 19.379], [9.038, 7.698, 21.117], [3.571, 4.233, 21.04], [9.043, 2.57, 18.829], [0.262, 7.732, 24.732], [4.983, 4.307, 19.406], [5.517, 0.735, 24.73], [9.329, 7.73, 23.205], [5.51, 4.235, 24.736], [7.821, 6.036, 20.605], [4.083, 0.737, 23.204], [2.702, 7.731, 24.675], [6.661, 5.984, 24.308], [5.198, 2.487, 22.915], [7.905, 2.486, 20.645], [5.19, 5.986, 22.921], [3.059, 9.495, 20.488], [2.672, 9.482, 22.719], [2.403, 6.218, 20.61], [2.051, 9.725, 13.772], [1.617, 8.04, 19.895], [1.414, 9.479, 24.3], [0.187, 8.422, 17.294], [7.924, 9.482, 22.72], [2.659, 2.297, 20.571], [0.26, 4.23, 24.734], [9.334, 0.731, 23.202], [6.664, 9.483, 24.302], [4.038, 2.39, 19.137], [9.25, 0.906, 21.013], [1.41, 5.979, 24.304], [6.248, 4.89, 20.806], [2.026, 4.395, 17.796], [3.997, 4.122, 17.184], [4.054, 9.258, 13.019], [1.131, 6.174, 12.262], [8.028, 9.87, 16.734], [4.609, 7.35, 14.211], [6.708, 7.767, 19.946], [6.504, 2.883, 19.225], [0.097, 0.363, 14.233], [8.42, 9.494, 14.628], [1.447, 7.443, 17.911], [0.879, 6.689, 14.218], [7.847, 4.651, 13.168], [6.597, 8.492, 17.204], [7.405, 4.023, 16.567], [10.272, 4.172, 16.917], [2.962, 8.288, 17.689], [1.602, 6.092, 16.588], [7.879, 6.243, 13.695], [8.601, 5.465, 18.722], [8.751, 4.031, 17.722], [10.305, 0.791, 19.117], [6.692, 6.438, 15.055], [0.921, 1.394, 15.737], [6.772, 0.585, 20.444], [3.438, 5.755, 18.997], [0.758, 2.948, 11.765]]}, "structure_after_r2SCAN": {"cell_angstrom": [10.5, 10.5, 30.0], "elements": "O Si O O Si O O O O O O O Si Si O O Si Si O O Si O O O O O O Si Si O Si Si O Si Si Si O Si O O O Si Si O O O O O Si Si O O Si Si O O O O O O Si O O O O Si O O O O Si O O O O Hf O O Hf O O O O O O O Hf O O O O O O Hf O O O O Hf O O O Hf Hf O O Hf Hf O O O O O O O O Hf O Hf O Hf Hf O Hf O Hf O Hf O Hf Hf O Hf O O Hf O Hf Hf O O Hf O Hf O O O Yb Yb O O O O Mo Yb O O O O O O Mo O Mo Yb O Mo O O O", "tags": "11101010001001110000010010011111101100010101111100010010000101001011001012222211221111222121212211221211112221111112122212222121211121212221121111111111111111111111111111", "positions_angstrom": [[2.282, 5.11, 10.087], [2.29, 6.263, 11.208], [10.334, 1.151, 10.185], [10.174, 3.996, 5.263], [4.971, 2.44, 11.23], [6.128, 1.006, 5.74], [6.132, 2.123, 10.211], [4.032, 7.667, 8.364], [0.287, 7.834, 7.578], [8.171, 8.088, 7.928], [4.842, 1.047, 12.041], [9.475, 1.37, 5.654], [5.433, 10.312, 6.635], [2.786, 3.776, 9.344], [9.65, 9.03, 9.92], [6.23, 0.908, 17.181], [9.619, 8.668, 8.328], [2.504, 10.096, 6.896], [2.319, 4.42, 5.641], [2.261, 8.677, 6.094], [0.765, 8.012, 6.034], [6.913, 7.124, 9.997], [1.303, 0.606, 6.523], [10.314, 9.224, 5.423], [8.343, 7.51, 12.242], [5.412, 8.695, 6.317], [7.575, 3.194, 5.564], [1.681, 2.519, 12.946], [4.851, 9.95, 11.778], [3.717, 2.902, 10.33], [6.899, 7.755, 11.493], [9.188, 0.043, 10.446], [9.949, 3.948, 9.853], [4.936, 7.294, 7.06], [4.118, 4.568, 12.935], [0.367, 2.656, 10.207], [6.409, 2.52, 7.867], [6.594, 1.3, 8.928], [6.242, 6.45, 7.507], [1.553, 2.758, 9.092], [8.523, 5.543, 8.486], [9.457, 9.817, 13.527], [10.264, 0.127, 6.307], [7.925, 0.62, 9.618], [0.811, 2.779, 14.332], [3.646, 5.95, 12.152], [6.027, 6.929, 12.582], [6.344, 9.291, 11.595], [9.132, 2.937, 5.971], [0.816, 5.0, 5.895], [6.099, 10.469, 8.118], [2.422, 7.706, 10.422], [6.217, 2.586, 6.242], [9.75, 4.507, 8.36], [2.195, 1.009, 12.801], [9.269, 3.171, 7.575], [0.504, 5.069, 7.493], [4.152, 6.164, 6.183], [0.719, 6.55, 5.33], [4.164, 9.601, 10.36], [3.755, 4.588, 6.414], [2.877, 3.577, 13.118], [2.544, 9.824, 8.488], [3.454, 4.271, 7.977], [0.218, 8.716, 13.386], [7.463, 6.754, 8.5], [5.273, 3.699, 12.205], [9.005, 10.364, 12.056], [3.888, 0.28, 6.494], [4.923, 3.544, 5.915], [3.266, 8.668, 9.404], [9.679, 10.195, 7.77], [8.572, 9.99, 18.718], [2.253, 2.726, 22.547], [10.027, 2.718, 22.742], [3.657, 7.967, 23.037], [2.285, 0.969, 24.498], [7.537, 0.97, 24.498], [7.528, 9.519, 20.337], [9.94, 1.06, 16.76], [10.021, 6.214, 22.746], [7.531, 4.468, 24.513], [2.111, 0.182, 15.582], [8.57, 4.449, 20.941], [1.309, 0.666, 19.928], [3.44, 7.908, 20.984], [8.904, 4.465, 23.038], [2.281, 4.466, 24.508], [-0.154, 0.963, 24.557], [5.831, 5.876, 18.213], [2.244, 6.212, 22.55], [4.531, 5.12, 14.382], [7.494, 6.212, 22.552], [4.921, 7.868, 18.098], [7.504, 2.728, 22.552], [10.028, 9.712, 22.738], [0.9, 5.923, 18.871], [9.284, 6.475, 14.711], [0.995, 2.717, 24.13], [7.534, 7.965, 24.503], [2.479, 7.946, 14.437], [5.092, 7.972, 24.567], [5.381, 5.272, 16.29], [5.167, 1.157, 18.733], [4.194, 9.79, 18.978], [4.48, 7.002, 16.28], [3.657, 4.469, 23.037], [6.246, 2.72, 24.134], [4.774, 9.717, 22.745], [1.692, 2.592, 16.711], [3.581, 0.951, 20.993], [0.999, 3.286, 19.15], [8.639, 7.892, 20.958], [3.156, 4.476, 20.837], [8.662, 2.846, 18.707], [-0.158, 7.966, 24.562], [4.678, 4.486, 19.286], [5.097, 0.969, 24.56], [8.909, 7.963, 23.034], [5.09, 4.468, 24.566], [7.435, 6.23, 20.419], [3.663, 0.97, 23.033], [2.282, 7.965, 24.505], [6.241, 6.218, 24.137], [4.778, 2.721, 22.744], [7.465, 2.764, 20.492], [4.77, 6.22, 22.751], [2.707, 9.718, 20.347], [2.252, 9.716, 22.549], [2.177, 6.417, 20.435], [1.981, 9.748, 13.777], [1.377, 8.228, 19.596], [0.994, 9.713, 24.13], [0.032, 8.432, 16.976], [7.504, 9.716, 22.55], [2.276, 2.483, 20.414], [-0.16, 4.464, 24.564], [8.914, 0.965, 23.032], [6.244, 9.717, 24.132], [3.649, 2.609, 19.008], [8.828, 1.171, 20.874], [0.99, 6.212, 24.134], [5.999, 4.87, 20.729], [1.804, 4.446, 17.635], [3.848, 4.332, 17.173], [4.011, 9.308, 13.017], [1.088, 6.2, 12.235], [7.742, 10.04, 16.657], [4.531, 7.385, 14.131], [6.321, 7.97, 19.868], [6.104, 3.019, 19.033], [-0.01, 0.432, 14.2], [8.303, 9.551, 14.592], [1.316, 7.558, 17.7], [0.801, 6.718, 14.198], [7.806, 4.728, 13.196], [6.353, 8.647, 17.17], [7.315, 4.264, 16.453], [10.197, 4.297, 16.813], [2.788, 8.44, 17.384], [1.528, 6.12, 16.426], [7.82, 6.331, 13.707], [8.476, 5.745, 18.614], [8.648, 4.308, 17.612], [9.966, 1.095, 19.02], [6.584, 6.557, 15.019], [0.821, 1.448, 15.664], [6.398, 0.761, 20.242], [3.397, 6.175, 18.909], [0.8, 2.99, 11.712]]}, "run_times": ["melt and quench of 2 cells with the learned potential PET-MAD, 64 runs (170 atoms): 2,215 to 4,688 s each on 4 vCPUs (AMD EPYC, Intel Xeon).", "r²SCAN relaxation in VASP, 128 runs (170 atoms): 1,305 to 7,396 s each on 16 vCPUs (AMD EPYC, Intel Xeon).", "HSE06 single point in VASP, 4 runs (170 atoms): 1,923 to 3,424 s each on 16 vCPUs (AMD EPYC, Intel Xeon)."]}